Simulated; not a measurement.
{"film": "amorphous In–Ga–Zn oxide (In:Ga:Zn = 5:1:6)", "defect": "one added H", "method": "Plane-wave PAW DFT in VASP 6.6.1, with the potentials In_d, Ga_d_GW, Zn, O and H, at 450 eV, in a periodic amorphous cell of about 72 metal atoms, made self-consistent at the one k-point (¼, ¼, ¼). Each run begins with a rough one in PBEsol, which in a charged cell gives a BRMIX warning, as it starts from neutral atoms. Every run is a single point at a structure that r²SCAN relaxed in our DFT code, in a cell that a learned potential had quenched. A defect's structure is a minimum from a search about one site. It needn't be the lowest there, nor its charge the stable one. The cell has one defect for about 100 O, and a uniform background cancels any charge. Its O are matched to the perfect film's by the least movement, which also names any vacant site, and a distance from the defect is from the nearest of that site and its H. r²SCAN and LAK are meta-GGAs, and HSE06 is a screened hybrid. A shift is a core electron's binding energy, as XPS sees it, less its element's mean in the perfect cell. An initial-state shift has no hole, and is that of the depth of r²SCAN's 1s level, for the metals too. A shift with the hole comes from the cost in total energy of taking an electron from one atom's O 1s, In 3d, Ga 2p or Zn 2p shell and out of the cell, while the valence electrons relax, without spin, and the atoms and the other core electrons are held. That cost less the 1s level's depth is set against its mean over eight O, or two atoms of that metal, drawn at random from the perfect cell, and the difference is added to the initial-state shift. A defect's cell is aligned with the perfect one on the levels of the half of the atoms that lie furthest from the defect. The atoms described are any hydroxyl's O, the nearest metal to any H on metal and, where electrons are trapped, the nearby metal or pair of metals whose spheres gain most s electrons in r²SCAN. Beside an H, those must also match the metals that hold the electrons in our DFT code. If that leaves no O or no metal, the most changed one is added, which is that within 4 Å whose 1s level the defect moves most, up or down. In, Ga and Zn count as bonded to O within 2.65, 2.35 and 2.5 Å, and to H within 2.45, 2.2 and 2.25, and H to O within 1.3.", "film's_making": "The film is modelled by 7 cubic, periodic and stoichiometric cells of 162 atoms, with no surface and no hydrogen of their own. A learned potential cooled each from a melt, at 10 K/ps from 1,900 to 700 K, at no pressure. 1 more of this film's cells was dropped for beginning to crystallise. r²SCAN relaxed the cells to zero pressure, though a cube keeps a shear stress of about 1 GPa, and aged them: it put a vacancy (neutral, and +2) or a proton at each O, or a hydride beside each metal atom, relaxed, undid that and relaxed again, and kept any form that was over 0.04 eV lower with no O–O or metal–metal bond. A wider search can still find lower ones. A sputtered or ALD film isn't made so, and its structure may differ.", "known_errors": "An initial-state shift can have the wrong sign beside a defect: in our first 450 or so defects, r²SCAN's hole added 0.4 to 1.0 eV at a hydroxyl, and took 0.3 to 1.0 eV from a metal with trapped electrons, 0.2 ± 0.1 from a hydride's metal and 0.1 ± 0.2 from an O beside a vacancy. Beside a charged defect that was alone, with no free carriers, the shifts would be roughly 0.2 eV higher for each positive charge and lower for each negative one, which can be 100% of them, and that isn't added. The few drawn atoms leave the zero of the shifts with a hole unsure by about 0.04 eV, or 8% of a shift of 0.5 eV. In five defects' cells, a cutoff of 600 eV or four k-points moved r²SCAN's shifts by at most 0.01 eV, or 2% of their mean size. Between gases, such shifts were within about 5% of those of PySCF with all electrons, though each metal had only two or three gases. No larger cell was tried, and no second code has repeated a film.", "lab_check": "Against hydroxyls' measured O 1s shifts in eight crystalline hydroxides and oxyhydroxides, r²SCAN's were 14% (0.16 eV) off on average, mostly too small, which passes our bar of 25%. LAK's and HSE06's were 12% off. In amorphous InGaZnO₄, ZnGa₂O₄ and ZnAl₂O₄, seven separations of O 1s from a metal's line, less the same in that metal's own oxide, were 92% (0.23 eV) off in r²SCAN, which misses that bar, though the sources themselves scatter by 0.1 to 0.3 eV. The shifts of metal–metal bonds in GaSe and InSe had the right sign and were 33% too small, but are too few for a test. No shift at a vacancy or a hydride was checked.", "series": "XPS shifts: added H atoms in amorphous In–Ga–Zn oxide (In:Ga:Zn = 5:1:6)", "cell": {"name": "cell 1, site 137", "atoms_with_no_defect": "In30 Ga6 Zn36 O90", "side_Å": 12.66, "film's_density_g/cm³": 6.14}, "charge": "−1", "hydrogen_is": "a hydroxyl", "atoms_within_4_Å_of_the_defect_or_described_below,_by_their_numbers_in_this_cell,_xyz_in_Å": "H 162: 0.00 0.00 0.00; O 96: -0.26 -0.28 -0.93; O 137: 0.39 1.08 1.14; In 18: -0.21 2.11 -0.73; Zn 71: 1.77 -0.46 1.52; Zn 58: 1.69 -0.30 -1.81; O 141: 0.52 -1.96 1.52; In 5: -0.53 -2.42 -0.51; O 117: -2.04 1.96 0.40; O 121: 2.83 -0.43 -0.15; In 9: -2.92 0.07 0.35; O 146: 1.57 1.67 -1.96; Zn 67: -1.19 1.37 2.46; O 132: -2.29 -1.97 0.57; O 143: 1.29 -2.76 -1.41; Zn 70: 1.72 2.21 1.98; In 28: -1.29 -1.99 2.53; O 89: -2.37 -0.20 2.61; In 3: -1.67 0.39 -3.13; O 156: -3.25 -0.16 -1.77; O 87: -1.39 2.51 -2.48; O 127: 2.34 0.65 3.08; Zn 65: 0.14 -0.43 -4.73", "about_this_form": ["Its H is bonded as at charge +1, and metals nearby trap the two further electrons. Except in Ga-rich films with no In, such forms nearly always lie over their site's form at +1 in HSE06, even with the Fermi level at the conduction edge.", "The film doesn't go back once this defect is undone, so its changes include a lasting rearrangement."], "atoms": [{"line": "O 1s of atom 96", "is": "a hydroxyl's O", "neighbours_(and_how_many_O_each_metal_has)": "Zn at 2.14 Å (4 O), In at 2.20 Å (6 O), In at 2.40 Å (6 O); H at 1.002 Å", "from_the_defect_Å": 1.0, "in_the_perfect_film": "Zn at 2.05 Å (4 O), In at 2.08 Å (5 O), In at 2.17 Å (6 O), In at 2.18 Å (6 O)", "moved_from_there_Å": 0.26, "initial-state_shift_in_r²SCAN_eV": 0.73, "of_which_the_change_from_the_perfect_film_eV": 0.73, "shift_with_the_hole_eV": {"r²SCAN": 1.22, "LAK": 1.37, "HSE06": 1.21}}, {"line": "In 3d of atom 3", "is": "a metal with a share of the trapped electrons", "neighbours": "O at 2.10, 2.16 and 2.23 Å; nearest metal Zn at 2.56 Å", "from_the_defect_Å": 3.57, "in_the_perfect_film": "O at 2.08, 2.08, 2.08, 2.18 and 2.24 Å; nearest metal Zn at 2.94 Å", "moved_from_there_Å": 0.59, "s_electrons_gained_in_r²SCAN": 0.17, "initial-state_shift_in_r²SCAN_eV": 0.07, "of_which_the_change_from_the_perfect_film_eV": -0.12, "shift_with_the_hole_eV": {"r²SCAN": -0.42, "LAK": -0.42, "HSE06": -0.51}}, {"line": "Zn 2p of atom 65", "is": "a metal with a share of the trapped electrons", "neighbours": "O at 1.97, 2.01 and 2.03 Å; nearest metal In at 2.56 Å", "from_the_defect_Å": 4.76, "in_the_perfect_film": "O at 1.94, 1.99, 2.01 and 2.03 Å; nearest metal Zn at 2.85 Å", "moved_from_there_Å": 0.41, "s_electrons_gained_in_r²SCAN": 0.08, "initial-state_shift_in_r²SCAN_eV": 0.71, "of_which_the_change_from_the_perfect_film_eV": 0.18, "shift_with_the_hole_eV": {"r²SCAN": 0.1, "LAK": 0.04, "HSE06": 0.07}}], "other_atoms_within_4_Å": {"columns": "the atom (and its neighbours), its distance from the defect in Å, its initial-state shift in r²SCAN, and the change in that from the perfect film, in eV", "rows": ["O 137 (InZn3) 1.61 -0.18 0.25", "In 18 (6 O) 2.24 0.01 0.42", "Zn 71 (5 O, was 4 O) 2.38 0.15 0.16", "Zn 58 (4 O) 2.50 0.17 0.18", "O 141 (In3Zn) 2.53 0.22 -0.19", "In 5 (6 O) 2.53 -0.47 0.01", "O 117 (In2Zn2) 2.86 -0.20 0.16", "O 121 (InZn3) 2.87 0.40 0.09", "In 9 (5 O) 2.94 0.07 0.08", "O 146 (In2Zn2) 3.01 -0.08 0.18", "Zn 67 (5 O) 3.06 -0.27 0.04", "O 132 (In4) 3.07 0.07 -0.05", "O 143 (In3Zn) 3.36 -0.47 0.01", "Zn 70 (4 O, was 5 O) 3.43 -0.06 0.28", "In 28 (5 O) 3.47 0.32 -0.01", "O 89 (In3Zn) 3.53 0.10 -0.05", "O 156 (In2Zn2) 3.71 0.14 0.12", "O 87 (In3Ga, was In2Ga) 3.79 -0.09 -0.04", "O 127 (InZn3) 3.92 0.13 0.19"]}, "initial-state_shifts_in_r²SCAN_of_the_cell's_89_O_other_than_a_hydroxyl's": {"mean_change_from_the_perfect_film_of_the_11_within_4_Å_eV": 0.06, "greatest_eV": {"here": 1.13, "at_the_same_sites_in_the_perfect_film": 1.07}, "number_over_+0.8_eV": {"here": 2, "at_the_same_sites_in_the_perfect_film": 1}}, "rough_addition_to_the_shifts_beside_the_defect_if_it_were_alone,_with_no_background_or_free_carriers,_as_a_point_charge_in_the_film's_calculated_static_permittivity_eV": -0.2, "mean_seconds_for_one_hole_on_16_vCPUs,_with_the_last_two_starting_from_r²SCAN's_orbitals": {"the start in PBEsol": 267, "r²SCAN": 472, "LAK": 589, "HSE06": 2920}, "run_times": ["r²SCAN ground state, with core levels and field gradients, in VASP, 2 runs (162 to 163 atoms): 576 to 756 s each on 16 vCPUs (AMD EPYC).", "single points with a core hole in r²SCAN, then LAK, then HSE06, in VASP, 3 runs (163 atoms): 3,749 to 4,842 s each on 16 vCPUs (AMD EPYC).", "LAK ground state, with core levels and field gradients, in VASP (163 atoms): 729 s on 16 vCPUs (AMD EPYC).", "HSE06 ground state, with core levels and field gradients, in VASP (163 atoms): 2,474 s on 16 vCPUs (AMD EPYC)."]}